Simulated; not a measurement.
{"formula": "DyPt4In4", "space_group": "P6_3/mmc", "property": "electric field gradients and quadrupole couplings", "method": {"name": "r²SCAN", "program": "our DFT code", "known_error": "These runs use's own PAW data, which differ from the ground state's."}, "notes": ["The gradients are for atoms at rest. Vzz is the tensor's principal value of largest size. A coupling is the size of eQVzz/h, for the isotope's tabulated quadrupole moment Q (Stone, IAEA, INDC(NDS)-0833, 2021). A site's number counts its element's sites in the structure's order.", "Spin–orbit coupling is left out, which can move the gradients at and beside Pt and In. In our tests it moved some heavy elements' by next to nothing, and Bi's in Bi₂Se₃ by over half.", "In our tests on five metals of lanthanides with 4f in the core, each relaxed in both codes, our DFT code's and VASP's gradients at atoms other than the lanthanide and Pt differed by up to a quarter, and small ones and their asymmetries by more.", "Any hyperfine field from the 4f moments of Dy is left out.", "The remaining notes are on the crystal's structure and ground state.", "Dy is calculated as trivalent, with its 4f electrons held in the core, so their moment and levels are left out. Its PAW file is pslibrary's, regenerated with an added f projector that was set by agreement with VASP.", "The ground state's values with spin–orbit coupling are our DFT code's without it, plus the changes that VASP finds in r²SCAN, since our DFT code can't add it with our PAW files that hold 4f electrons in the core."], "caution": "Some of these results are doubtful; see the notes after them.", "structure": {"cell": {"a": 4.564, "c": 20.041}, "sites": [["Dy", "2c", "1/3", "2/3", 0.25], ["Pt", "4f", "1/3", "2/3", 0.0948], ["Pt", "4f", "1/3", "2/3", 0.6803], ["In", "4e", 0, 0, 0.1416], ["In", "4f", "1/3", "2/3", 0.5417]], "relaxed_in": "r²SCAN", "starting_structure": "a calculated one from the Materials Project"}, "values": {"sites": {"Dy": {"Vzz_1e21_V_per_m2": null}, "Pt1": {"Vzz_1e21_V_per_m2": -4.12, "asymmetry": 0.0, "Vzz_axis": "along c (towards a neighbouring In)"}, "Pt2": {"Vzz_1e21_V_per_m2": -13.8, "asymmetry": 0.0, "Vzz_axis": "along c (along its bonds to In and Pt)"}, "In1": {"Vzz_1e21_V_per_m2": 20.8, "asymmetry": 0.0, "isotope": "115In", "quadrupole_coupling_size_MHz": 388, "highest_NQR_line_MHz": 64.7}, "In2": {"Vzz_1e21_V_per_m2": -13.2, "asymmetry": 0.0, "isotope": "115In", "quadrupole_coupling_size_MHz": 246, "highest_NQR_line_MHz": 41.0}}}, "ground_state": {"method": "r²SCAN", "program": "our DFT code", "energy_above_hull_meV_per_atom": 0, "magnetic_order_without_4f_moments": "none"}, "notes_on_the_results": {"notes": ["In 10²¹ V/m², Vzz comes out as −5.69 (asymmetry 0.00) at Dy. That isn't given as a value, since the 4f electrons are frozen as a round shell, which leaves out their own gradient.", "At Pt1, a coarser mesh of k-points changes the gradient by 17%.", "By Löwdin's projections in our DFT code, Pt1's d orbitals hold 9.12 electrons, and dxy + dx²−y² − (dxz + dyz)/2 − dz² is −0.01, with z along the axis of Vzz; Pt2's d orbitals hold 9.05 electrons, and dxy + dx²−y² − (dxz + dyz)/2 − dz² is +0.02, with z along the axis of Vzz. These counts move charge from anions to cations, so they compare only between sites with like neighbours, and to about 0.03 electron. A positive imbalance makes Vzz more positive, but uneven p orbitals, which aren't counted, often outweigh it.", "The gradient at Pt1 and Pt2 is what is left of large parts that cancel.", "At In1 and In2, a coarser mesh of k-points may change the gradient by up to a quarter, or by 0.04 × 10²¹ V/m² where it is small.", "We haven't compared a gradient at Pt1 and Pt2 with measurement, so the known error doesn't cover it."]}, "run_times": {"this_property": ["Our DFT code, r²SCAN single point with electric field gradients (18 atoms, 784 k-points): 2.4 min on 4 vCPUs (Intel Xeon).", "Our DFT code, r²SCAN single point with electric field gradients on a coarser k-mesh as a check (18 atoms, 363 k-points): 33 s on 4 vCPUs (Intel Xeon).", "Our DFT code, r²SCAN single point (18 atoms, 363 k-points): 19 s on 16 vCPUs (AMD EPYC).", "Together these used 17 vCPU-minutes."]}}